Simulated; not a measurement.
{"formula": "Ti8Nb", "space_group": "I4/mmm", "property": "optical response and colour of a metal", "method": {"name": "r²SCAN", "program": "dft", "known_error": "In our tests on 21 metals, its reflectance near 633 nm missed the measured one by 4 percentage points in the median, but by 19 to 28 in copper, TiN and AuAl₂, and in an earlier test by 38 in VN."}, "notes": ["The spectrum is that of independent particles, without local fields or spin–orbit coupling. The free electrons' damping isn't calculated, but taken as 0.1 eV. The transitions between bands are smeared by 0.1 eV, and their lifetimes, which would smooth peaks and dips, are left out.", "A reflectance is a flat surface's at normal incidence, and the colour is that of its mirror reflection in daylight. They and ε are means over polarisations. The film is free-standing and has that mean ε, and the sunlight is AM1.5G. The sphere is far smaller than the wavelength, and a value for a range is a mean over photon energy. The dip is the lowest clear local minimum from 390 to 750 nm, and its place is only rough.", "The lowest plasmon is taken as the first energy at which ε₁ rises through zero with an ε₂ under 2, or under 5 if that zero is sharp. The strongest peak of energy loss can lie far higher. Over 8 eV ε₁ often grazes zero, so the plasmon can be many eV wide, and another zero could have counted. Its energy hasn't been tested against measurement."], "values": {"unscreened_plasma_energy_of_free_electrons_eV": 4.47, "least_unscreened_plasma_energy_over_polarisations_eV": 4.38, "polarisation_of_plasmon_and_onset": "none, as they are those of the mean ε", "lowest_plasmon_eV": 17.8, "interband_onset_eV": null, "reflectance_percent": {"450 nm": 51, "550 nm": 51, "633 nm": 55, "650 nm": 56}, "permittivity_at_633_nm": {"ε1": -2.3, "ε2": 19}, "dip_in_reflectance": {"wavelength_nm": 510, "reflectance_percent": 50}, "interband_ε2": {"0.5 eV": 46, "0.75 eV": 34, "1 eV": 33, "1.25 eV": 35, "1.5 eV": 25, "2 eV": 18, "3 eV": 17, "5 eV": 5.7}, "plasmonic_quality_−ε1/ε2_at_633_nm": 0.12, "colour_CIELAB": {"L*": 77, "a*": 2, "b*": 1, "C*": 3}, "sunlight_absorbed_by_an_opaque_piece_percent": 39, "daylight_through_a_10_nm_film_percent": 25, "width_of_hyperbolic_range_eV": 0.0, "absorption_of_a_small_sphere_in_water_um2_per_um3": {"400 to 700 nm": 14, "700 to 1350 nm": 5.1}, "mean_interband_ε2_from_800_to_2500_nm": 33}, "structure": {"cell": {"a": 8.764, "c": 4.084}, "sites": [["Ti", "8h", 0.3311, 0.3311, 0], ["Ti", "8i", 0.3359, 0, 0], ["Nb", "2a", 0, 0, 0]], "relaxed_in": "r²SCAN", "starting_structure": "a calculated one from the Alexandria database"}, "ground_state": {"method": "r²SCAN", "program": "dft", "energy_above_hull_meV_per_atom": 94, "magnetic_order": "none"}, "notes_on_the_results": {"notes": ["The free electrons' plasma energy is 4.47 eV (4.4 across c and 4.7 along c). The mean ε₁ first rises through zero at 2.24 eV, but with an ε₂ of 17 that is too damped to count as a plasmon. The lowest zero that is sharp, or has little loss, is the plasmon at 17.80 eV.", "Up to 8 eV, the mean ε₂ of the transitions between bands has a local peak of 5.9 at 7.4 eV. It is already over 1 at 0.3 eV, the lowest energy that is looked at, so no onset is given. A clear window, in which it stays under 1 just above the plasmon, is looked for only where the plasmon lies under 5 eV.", "The absorption of a small sphere of it in water has no strong, clear peak between 0.5 and 5 eV, but rises to 56 μm² per μm³ by 5 eV. The sphere's plasmon needs ε₁ near −3.5 and a small ε₂."]}, "run_times": {"this_property": ["r²SCAN single point with independent-particle optics (9 atoms, 375 k-points, 150 bands, k·p interpolation between the k-points): 88 s on 4 vCPUs (AMD EPYC)."]}}